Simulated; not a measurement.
{"formula": "FeRuAl2", "space_group": "I4/mmm", "property": "magnetic ground state among collinear orders", "method": {"name": "r²SCAN", "program": "dft", "known_error": "On metals of V to Ni other than oxides and halides in our tests, it told rightly whether a magnet has a net moment or is an antiferromagnet in 82 of 96, made strong magnets' net moments 14% too large on average, and gave moments to 13 of 22 that have no magnetic order. Its competing phases and elements may have used any of our builds. Put on one zero, their energies agreed within 0.13 meV per atom in nine of ten, but about one magnetic run in fifty ended in another state."}, "notes": ["The moments are spins alone, and a site's is that within a sphere whose radius is about 0.4 of its atom's shortest bond.", "r²SCAN puts the magnetic metals Cr, Fe and Co too low in energy beside many of their compounds, so one that has been made can seem unstable, most of all where that element is among its competing phases.", "Plain r²SCAN's moments in the antiferromagnetic metals that we tested were about right where the measured ones are large, but 1 to 2 μB too high where those are about 2 μB or less. Plain r²SCAN also gives moments, small or large, to many metals that have no magnetic order."], "caution": "Some of these results are doubtful; see the notes after them.", "values": {"magnetic_order": "antiferromagnetic", "kind_of_order_is_decided_in_this_method": true, "net_moment_μB_per_formula_unit": 0.0, "site_moments_μB": {"Fe": [2.42, -2.42], "Ru": [0.08, -0.08]}, "list_of_orders_from_another_structure_or_filling": [{"order": "spins opposed in half of the Fe–Fe pairs at 4.16 Å and 2/3 at 5.88 Å", "energy_meV_per_magnetic_atom": -164}, {"order": "spins opposed in half of the Fe–Fe pairs at 4.16 Å and all at 5.88 Å", "energy_meV_per_magnetic_atom": -138}, {"order": "spins opposed in 2/3 of the Fe–Fe pairs at 4.16 Å and 1/3 at 5.88 Å (1.8 μB on Fe)", "energy_meV_per_magnetic_atom": -55}, {"order": "the ground state's order (spins opposed in 2/3 of the Fe–Fe pairs at 4.16 Å and none at 5.88 Å)", "energy_meV_per_magnetic_atom": -45}, {"order": "parallel spins (1.7 μB on Fe)", "energy_meV_per_magnetic_atom": 0}]}, "structure": {"cell": {"a": 4.019, "c": 6.47}, "sites": [["Fe", "2a", 0, 0, 0], ["Ru", "2b", 0, 0, 0.5], ["Al", "4d", 0, 0.5, 0.25]], "relaxed_in": "r²SCAN", "starting_structure": "a calculated one from the Alexandria database"}, "ground_state": {"method": "r²SCAN", "program": "dft", "energy_above_hull_meV_per_atom": 109}, "notes_on_the_results": {"notes": ["By their coarse meshes of k-points, the list's energies can be several meV off.", "The crystal's relaxation began in space group Fm-3m with 4 atoms in the primitive cell, and didn't keep that symmetry.", "Spins are parallel out to 4.02 Å, and opposed in all of the Fe–Fe pairs at 4.31 Å and in none at 5.68 Å. The spins form alternating (001) layers, 3.2 Å apart. In the usual cubic axes of the undistorted crystal, they are (100) layers.", "This is the lowest state found from ten collinear starts. The list's distances and energies, per Fe, are from rougher runs with fewer k-points, on the structure to which parallel spins first relaxed. With the two compared states relaxed and with the full k-points, this state lies 44 meV per Fe below parallel spins. The order that is lowest in the list ends 11.3 meV per Fe above this one. The list leaves out the state without moments, which lies at +190.", "Parallel spins end 161 meV per Fe lower from a later start than from their first one, which may come from another structure, other moments or another filling of the orbitals.", "The list is from before parallel spins gained 161 meV per Fe, so its differences hold much of that gain, and aren't couplings of the spins."]}}